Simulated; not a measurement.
{"series": "A molecule parts over two of the surface's atoms (the proton's relay: none; the surface: bare bixbyite In₂O₃(111); the atoms to which its halves are drawn: In and O)", "what_changes": "the etchant", "about": "These values are gathered from the members' own records, and the series may have further members that aren't given here. A pair of members is compared in the methods that have both. The methods disagree on it if two put it in opposite orders, each by more than any stated margin, and it's otherwise too close to tell if one is within that margin. Signs are counted likewise. A percentage is null where the mean size is within the margin. Agreement between methods doesn't show that they're right.", "quantities": [{"quantity": "the largest rise on the whole way from the reactants to the products, any desorption included, in eV", "methods_and_checks": ["Plane-wave PAW DFT on slabs in VASP 6.6.1, with no zero-point terms. A learned potential proposed the structures, r²SCAN+rVV10 converged them, and any other method is a single point on those. This sort of step hasn't been checked against measurements. Where 17 saddles from the same search were set against experiments, mostly for small molecules on silicon and metals, r²SCAN+rVV10's energy from the gas was off by 0.38 eV on average (70% of their mean size), and too low in 16. These checks, and any counts of repeated searches, are from calculations in our DFT code, another code. The quickest 26 of 28 steps that were searched afresh in both codes had the same sort of outcome, though in one a search found only a part of the path. Their r²SCAN+rVV10 barriers and other energies differed by a mean 0.018 eV (under 2%), and by at most 0.05 eV but for two reaction energies (0.13 and 0.28 eV), whose searches probably found different products. The other 2 weren't compared. RPBE has no dispersion term, so can put a state that dispersion binds, as it does a large adsorbed molecule, far too high. The methods' agreement is therefore also counted without it."], "members": [{"member": "HCl", "note": "No saddle was found.", "r²SCAN+rVV10": 0.0}, {"member": "HF", "note": "No saddle was found.", "r²SCAN+rVV10": 0.0}]}, {"quantity": "the reaction energy, in eV", "methods_and_checks": ["Plane-wave PAW DFT on slabs in VASP 6.6.1, with no zero-point terms. A learned potential proposed the structures, r²SCAN+rVV10 converged them, and any other method is a single point on those. This sort of step hasn't been checked against measurements. Where 17 saddles from the same search were set against experiments, mostly for small molecules on silicon and metals, r²SCAN+rVV10's energy from the gas was off by 0.38 eV on average (70% of their mean size), and too low in 16. These checks, and any counts of repeated searches, are from calculations in our DFT code, another code. The quickest 26 of 28 steps that were searched afresh in both codes had the same sort of outcome, though in one a search found only a part of the path. Their r²SCAN+rVV10 barriers and other energies differed by a mean 0.018 eV (under 2%), and by at most 0.05 eV but for two reaction energies (0.13 and 0.28 eV), whose searches probably found different products. The other 2 weren't compared. RPBE has no dispersion term, so can put a state that dispersion binds, as it does a large adsorbed molecule, far too high. The methods' agreement is therefore also counted without it."], "members": [{"member": "HCl", "note": "Its path ends as Cl (on 2 In) + H (on 1 O).", "r²SCAN+rVV10": -2.8, "HSE06-D3(BJ)": -2.79, "rev-vdW-DF2": -2.46, "RPBE": -1.88}, {"member": "HF", "note": "Its path ends as F (on 2 In) + H (on 1 O).", "r²SCAN+rVV10": -2.16, "HSE06-D3(BJ)": -1.96, "rev-vdW-DF2": -1.86, "RPBE": -1.47}], "agreement": {"margin": 0.03, "all methods but RPBE": {"on_each_member's_sign": {"agree": 2, "disagree": 0}, "on_each_pair's_order": {"agree": 1, "disagree": 0}}, "all methods": {"on_each_member's_sign": {"agree": 2, "disagree": 0}, "on_each_pair's_order": {"agree": 1, "disagree": 0}}, "HSE06-D3(BJ) against r²SCAN+rVV10": {"on_each_member's_sign": {"agree": 2, "disagree": 0}, "on_each_pair's_order": {"agree": 1, "disagree": 0}, "mean_difference": 0.105, "mean_absolute_difference_as_percent_of_the_mean_size": 4.2, "mean_absolute_difference_in_changes_between_members_as_percent_of_their_mean_size": 29.7}, "rev-vdW-DF2 against r²SCAN+rVV10": {"on_each_member's_sign": {"agree": 2, "disagree": 0}, "on_each_pair's_order": {"agree": 1, "disagree": 0}, "mean_difference": 0.32, "mean_absolute_difference_as_percent_of_the_mean_size": 12.9, "mean_absolute_difference_in_changes_between_members_as_percent_of_their_mean_size": 6.2}, "RPBE against r²SCAN+rVV10": {"on_each_member's_sign": {"agree": 2, "disagree": 0}, "on_each_pair's_order": {"agree": 1, "disagree": 0}, "mean_difference": 0.805, "mean_absolute_difference_as_percent_of_the_mean_size": 32.5, "mean_absolute_difference_in_changes_between_members_as_percent_of_their_mean_size": 35.9}}}]}